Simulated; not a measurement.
{"formula": "NaEuHgSb", "space_group": "F-43m", "property": "Bader charges", "method": {"name": "r²SCAN+rVV10, with Bader's analysis of the density", "program": "our DFT code", "known_error": "In our tests on over 100 crystals, our DFT code's and VASP's mean charges of an element differed by 0.01 e in the median, and by about 0.3 e at most, in perchlorates, where our DFT code's match a calculation with all the electrons."}, "notes": ["A Bader charge is not an oxidation state: in a salt it's usually smaller, and in an alloy it also counts how the atoms share the space.", "Our own script averages the atoms' charges, and gives any maximum of the density on a bond between two like atoms of a non-metal or metalloid to those atoms.", "The values leave out spin–orbit coupling.", "The remaining notes are on the crystal's structure and ground state.", "r²SCAN can make the volume of a compound of divalent Eu 5% too small.", "r²SCAN puts europium's filled 4f states too high, so the real gap may be much wider than r²SCAN's.", "The ground state's two gaps alone don't show whether spin–orbit coupling has inverted the bands.", "With spin–orbit coupling a gap in r²SCAN+rVV10 is usually too narrow, unless the bands are inverted, so it needn't be nearer the real one than the gap without.", "r²SCAN+rVV10 can choose the wrong magnetic order, or give one to a crystal that really has none."], "values": {"mean_charges_e": {"Na": 0.81, "Eu": 1.29, "Hg": -0.61, "Sb": -1.49}, "mean_basin_volumes_Å3": {"Na": 9.7, "Eu": 21.7, "Hg": 34.0, "Sb": 44.7}}, "structure": {"cell": {"a": 7.61}, "sites": [["Na", "4a", 0, 0, 0], ["Eu", "4b", 0.5, 0.5, 0.5], ["Hg", "4c", 0.25, 0.25, 0.25], ["Sb", "4d", 0.75, 0.75, 0.75]], "relaxed_in": "r²SCAN+rVV10", "starting_structure": "a calculated one from the Open Quantum Materials Database"}, "ground_state": {"method": "r²SCAN+rVV10", "program": "our DFT code", "energy_above_hull_meV_per_atom": 0, "magnetic_order": "ferromagnetic"}, "run_times": {"this_property": ["Our DFT code, r²SCAN+rVV10 single point with Bader charges (4 atoms, 432 k-points, spin-polarised): 26 s on 4 vCPUs (Intel Xeon)."]}}